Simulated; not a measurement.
{"formula": "Tl6SI4", "space_group": "P4/mnc", "property": "relaxed structure and ground state", "method": {"name": "vdW-DF2", "program": "VASP 6.6.1", "in_general": "The crystal is relaxed with density functional theory in VASP, a plane-wave PAW code, using vdW-DF2, a nonlocal van der Waals functional, with spin. DFT starts from a learned potential's guess (PET-MAD or PET-OMat) where that lies near the starting structure, and from the starting structure too where the guess goes far. A few collinear magnetic orders are tried wherever a moment survives, and the relaxation keeps the starting symmetry unless such an order lowers it. All this is at 0 K, for perfectly ordered crystals, without zero-point energy, spin–orbit coupling or a Hubbard U. VASP gives the energies, forces and stresses, and our own optimiser moves the atoms and the cell, with the stress corrected for the finite cutoff.", "caveats": ["Spin–orbit coupling, which is left out, may narrow this gap. In our tests on 202 insulators with thallium, pooled over methods from PBE and r²SCAN to hybrids and G₀W₀, it took 0.15 eV off the gap in the median, and up to 1.0."]}, "values": {"volume_Å3_per_atom": 43.48, "density_g_per_cm3": 6.13, "formation_energy_eV_per_atom": -0.705, "band_gap_eV": 1.78, "least_direct_gap_eV": 1.78, "magnetic_order": "none"}, "structure": {"cell": {"a": 9.719, "c": 10.126}, "sites": [["Tl", "4e", 0, 0, 0.2953], ["Tl", "8h", 0.1038, 0.3045, 0], ["S", "2a", 0, 0, 0], ["I", "8g", 0.1641, 0.6641, 0.25]], "relaxed_in": "vdW-DF2", "starting_structure": "a measured one from the Crystallography Open Database", "before_relaxation": {"space_group": "P4/mnc", "cell": {"a": 9.176, "c": 9.588}, "sites": [["Tl", "4e", 0, 0, 0.2984], ["Tl", "8h", 0.1076, 0.3101, 0], ["S", "2a", 0, 0, 0], ["I", "8g", 0.1623, 0.6623, 0.25]]}}, "measured": ["Measured at an unlisted temperature: a = 9.176 Å and c = 9.588 Å (Nguyen et al., Chemistry of Materials, 2013; COD 4001792). The relaxed volume is 18.5% larger. In the measured cell, the relaxed fractional coordinates put every atom within 0.07 Å of its measured place."], "notes_on_the_results": {"notes": ["Relaxed Tl₆SI₄: space group P4/mnc, 22 atoms in the primitive cell, 43.48 Å³ per atom, 6.13 g/cm³", "Neighbours: Tl1 has 1 S at 2.99 Å and 4 I at 3.66 Å. Tl2 has 1 S at 3.13 Å, 6 I (2 at 3.64, 2 at 3.65 and 2 at 4.36 Å) and 5 Tl (1 at 4.30, 2 at 4.33 and 2 at 4.42 Å). S has 6 Tl (2 at 2.99 and 4 at 3.13 Å). I has 8 Tl (6 at 3.64 to 3.66 and 2 at 4.36 Å).", "DFT ends in this structure both from the starting structure and from a learned potential's guess.", "Formation energy: −0.705 eV per atom, from hcp Tl (space group P6_3/mmc), orthorhombic S₈ (space group Fddd) and solid I₂ (space group Cmce).", "Magnetism: no moments survive from a start with parallel spins.", "Band gap (vdW-DF2): 1.78 eV, direct, at Γ. Spin–orbit coupling, which is left out, may narrow this gap. In our tests on 202 insulators with thallium, pooled over methods from PBE and r²SCAN to hybrids and G₀W₀, it took 0.15 eV off the gap in the median, and up to 1.0."]}, "run_times": {"this_calculation": ["VASP, vdW-DF2 single point, 2 runs (22 atoms, 8 k-points, spin-polarised, light settings): 1.8 to 2.6 min each on 32 vCPUs.", "The learned potential PET-OMat, finite-difference Hessian to precondition DFT's relaxation, 4 runs (22 atoms): 10 to 12 s each on 4 vCPUs (AMD EPYC), summing to 44 s.", "VASP, vdW-DF2 relaxation, 4 runs (22 atoms): from 6.1 min (8 k-points, 5 steps) to 8.9 min (3×3×3 k-mesh, 4 steps) on 32 vCPUs, summing to 30 min.", "VASP, vdW-DF2 single point with band energies (22 atoms, 3×3×3 k-mesh, bands at 33 k-points): 7.0 min on 32 vCPUs (AMD EPYC).", "Together these used 22 vCPU-hours."]}}